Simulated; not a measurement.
{"formula": "Eu2AmMoO6", "space_group": "P-1", "property": "band gap", "method": {"name": "HSE06, without phonons or spin–orbit coupling", "program": "dft"}, "notes": ["HSE06 exaggerates a metal's splitting of the spins, and can make a half-metal of one that really has no such gap, or no moments.", "The calculation keeps the crystal's symmetry, so it could miss a gap that needs orbitals or charges to order, or atoms to pair.", "Spin–orbit coupling, which is left out, can open a gap in a partly filled 4d or 5d shell.", "An atomic sphere holds only a third to three quarters of a 4d or 5d ion's spin.", "The remaining notes are on the crystal's structure and ground state.", "Nearly all the compounds of Am from which the hull is built are copies of like elements' compounds, so a missing competing phase is likelier than usual.", "r²SCAN can make the volume of a compound of divalent Eu 5% too small.", "A partly filled 5f shell has several states in r²SCAN, and a calculation can end in one that is up to 0.1 eV per atom above the lowest, with another gap and another ranking of the magnetic orders. In our tests against measurement, r²SCAN bound trivalent americium too weakly, by about 0.8 eV for each Am atom, and tetravalent by 0.4. So it can make americium divalent where it really isn't.", "The ground state's moments on americium are the spins alone, without the orbital moments that spin–orbit coupling brings. In trivalent americium, the usual kind, the orbital moment cancels the spin, so americium may really have no moment.", "r²SCAN+U can choose the wrong magnetic order, or give one to a crystal that really has none.", "With a U, an order of the d orbitals can distort a crystal far more than it really does."], "caution": "Some of these results are doubtful; see the notes after them.", "structure": {"cell": {"a": 5.733, "b": 5.825, "c": 5.902, "alpha": 90.69, "beta": 118.99, "gamma": 119.18}, "sites": [["Eu", "2i", 0.4879, 0.2597, 0.7193], ["Am", "1a", 0, 0, 0], ["Mo", "1g", 0, 0.5, 0.5], ["O", "2i", 0.1398, 0.8166, 0.3502], ["O", "2i", 0.1431, 0.3337, 0.3226], ["O", "2i", 0.4584, 0.711, 0.8461]], "relaxed_in": "r²SCAN+U (U = 2.7 eV on Mo)", "starting_structure": "a guess, made by putting other elements into another crystal's structure, with its cell estimated from like compounds, by learned potentials and a fit to DFT's volumes"}, "values": {"band_gap_eV": 0.0, "gap_of_one_spin_eV": 4.78, "sizes_of_the_largest_moments_within_atomic_spheres_μB": {"Eu": 6.5, "Am": 5.24, "Mo": 0.97}}, "ground_state": {"method": "r²SCAN+U", "program": "dft", "energy_above_hull_meV_per_atom": 76, "band_gap_eV": 0.0, "band_gap_with_spin_orbit_eV": 0.0, "magnetic_order": "ferromagnetic"}, "notes_on_the_results": {"notes": ["The bands touch, cross or nearly do, so any gap is under 0.05 eV.", "The band edges aren't followed once the gap has closed, so how far the bands overlap or have crossed is unknown.", "It is a half-metal in HSE06: the minority spin has a gap of 4.78 eV, with the Fermi level about 3.3 eV above the gap's lower edge.", "In r²SCAN+U it is a half-metal too.", "The remaining notes are on the crystal's structure and ground state.", "The crystal's relaxation began in space group I4/m with 10 atoms in the primitive cell, and didn't keep that symmetry.", "Two compounds that might be among its lowest competing phases, Am₅Mo₃O₁₆ (structure by analogy, space group Pn-3n, with 96 atoms in its primitive cell) and Eu₄Mo₄O₁₁ (from the Materials Project, space group Pbam, with 76 atoms in its primitive cell), went uncalculated, so the energy above the hull may be too low.", "r²SCAN puts europium's filled 4f states too high, which often closes a gap, and then makes its magnetic order unreliable. In that functional the crystal's electrons nearly fill whole bands, so the real one may well be a semiconductor. r²SCAN puts the filled 5f levels of americium too high and the empty ones too low, which can close a gap, and then makes its magnetic order unreliable."], "on_the_method": {"known_error": "In our tests HSE06 and r²SCAN disagreed on which magnets are half-metals, as on Co₂MnSi and Co₂FeSi, and we have no test of one spin's gap against measurement."}}, "run_times": {"this_property": ["HSE06 single point with band energies, 3 runs (10 atoms, 5×5×5 k-mesh, bands at 14 k-points, spin-polarised): 12 to 51 min each on 16 vCPUs, summing to 77 min.", "PBEsol+U single point, 6 runs (10 atoms, 3×3×3 k-mesh, spin-polarised): 20 to 34 s each on 4 vCPUs (Intel Xeon), summing to 2.5 min.", "PBEsol+U search for the lowest filling of the orbitals (10 atoms, 3×3×3 k-mesh, spin-polarised, light settings): 2.9 min on 4 vCPUs (Intel Xeon).", "HSE06 single point with band energies, with its SCF unconverged, 3 runs (10 atoms, 5×5×5 k-mesh, bands at 14 k-points, spin-polarised): 3.0 to 6.2 min each on 16 vCPUs (Intel Xeon), summing to 14 min.", "Together these used 24 vCPU-hours."]}}